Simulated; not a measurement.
{"title": "Selective deposition: binding and first reactions of AlMe₂(OiPr) [isopropoxodimethylaluminium] on amorphous HfO₂ with 6.7 OH per nm²", "notation": "A star marks what is bound to the surface. Me is methyl and OiPr is isopropoxo.", "series": [{"series": "Selective deposition: AlMe₂(OiPr) [isopropoxodimethylaluminium] on each surface", "what_changes": "the surface"}, {"series": "Selective deposition: each precursor on amorphous HfO₂ with 6.7 OH per nm²", "what_changes": "the precursor"}], "method": {"slab": "The slab was cut from a glass that the learned potential PET-MAD-S 1.6 quenched from the melt, and that r²SCAN+rVV10 relaxed to zero stress. Its lower part is held, and carries three split water molecules. That potential placed the water, and annealed the slab, and r²SCAN+rVV10 then chose among several forms. For this record DFT relaxed all but the 49 held atoms of the slab's 105 (Hf₂₈H₁₄O₆₃), in a periodic cell of 11.05 by 10.82 Å at 92° (1.19 nm²) that is 35 Å high.", "dft": "Plane-wave PAW DFT, with a cutoff of 540 eV (around which the plane waves fade out), the Γ point alone, Gaussian smearing of 0.01 eV and a dipole correction. Each gas is one molecule in a box, at the same cutoff. Structures were converged on r²SCAN+rVV10's own forces, to 0.03 eV/Å unless a doubt says otherwise, by our optimiser, in which a learned potential only chooses the next point. Each energy is then a single point with a search for lower electronic states, magnetic ones included. The values in HSE06-D3(BJ), optB88-vdW, rev-vdW-DF2 and ωB97M-V are such single points on r²SCAN+rVV10's structures, and not those methods' own minima or saddles.", "search_for_poses": "Poses of the whole molecule were proposed by the learned potential PET-MAD-S 1.6.0 and another learned potential, from 240 starts and by brief heating. DFT relaxed 7 of the lowest. The bound state is the lowest that stayed whole, of those and of the reactions' own starts, and a lower one may exist.", "search_for_reactions": "The sorts of reaction were chosen by rule, from the molecule's groups and the face's sites. Each was searched with the potential PET-MAD (PET-MAD-S 1.6, learned from r²SCAN without spin), with D3(BJ) added, from many docked starts at a few sites of each kind and from the lowest poses, by climbing from half-made bonds and by driving them. A second search with a learned potential proposed further paths. DFT followed the likeliest paths of the likeliest sorts, going by their tops and by how firmly their products are held. A product is its own path's, and a lower one may lie at another site. A saddle has a negative curvature in DFT, and was followed down on both sides. No barrier was searched for between the gas, the bound state and a path's own start. A lower path, or another reaction altogether, may exist.", "warnings": "The optimiser's points go through the program's interface for dynamics, which can warn of a trajectory's energy whenever the search jumps to an unrelated structure. A real change of electronic state at a given structure shows against its single point, and is then listed as a doubt.", "states": "All of these are r²SCAN+rVV10's, unless a key names another method. An atom's number is its place in the cell, and a bonded neighbour is any atom within about 1.3 times the sum of the covalent radii, which at a saddle can be a mere contact. Energies count from the surface before the step, with any arriving gas far away. An imaginary wavenumber is from DFT's curvature along a direction that the optimiser's model gave, so its size is a lower limit. A slab's gap and edges are those of the whole thin slab at its k-points, surface states and underside included, so they aren't the material's own. Where a molecule has no bound empty level, its LUMO is a state of its box. The dipole is the whole cell's, and is positive where its positive end is on top. Lists of vibrations hold the other atoms still, and so can give a smaller imaginary one. Positions are those of the molecule and the atoms that hold it, with the vacuum along +z."}, "known_errors": ["This method's transition states missed our check against measurements: r²SCAN+rVV10 put 18 of 19, mostly of small molecules on silicon and metals, lower against the gas than experiments do, and was off by 0.38 eV on average (76% of their mean size, or 3.7 decades in a rate at 250 °C), and rev-vdW-DF2 by 0.30 eV (59%). A second check judged r²SCAN+rVV10's mean errors by pass marks that we fixed beforehand. Its measurements are mostly of small molecules, and its desorptions mostly of weakly bound ones, near 200 K. The 55 free-energy barriers to desorption from metals were 22% off, mostly too high, which passes, but is no better than guessing one value for all (rev-vdW-DF2 was 30% off, mostly too low, and misses). Without Au and Ag r²SCAN+rVV10's error is 32%, which would miss. The 31 on bare oxides and graphite were 18% off, which passes (rev-vdW-DF2 was 29% off, and misses). The 20 prefactors of desorption were 1.5 decades off, mostly too high, which only just passes, but is no better than guessing one value for all. The 16 free-energy barriers to a first reaction on metals were 26% off, mostly too low, which misses (rev-vdW-DF2 was 26% off, mostly too low, and misses). The 14 free-energy barriers to a layer's decomposition on metals were 51% off, mostly too high, which misses, and is no better than guessing one value for all (rev-vdW-DF2 was 50% off, and misses). The worst was four times too high, in a perfect layer that left its fragments no free site, and 3 more layers gave no value. The 10 chances that a precursor reacts at a collision were 4.2 decades off, too high in 8, which misses, and is no better than guessing one value for all (rev-vdW-DF2 was 4.0 decades off, too high in 8, and misses). About half of those references are our estimates from the dose that saturates a face, whereas the calculation is for its best site. The 12 chances that H₂ or CH₄ reacts at a collision with a metal were 1.6 decades off, too high in 12, which passes (rev-vdW-DF2 was 1.0 decades off, too high in 10, and passes). The 43 full layers' densities were 27% off, which misses. On metals the outcome was right for 42 of 43 molecules that react on heating, and 18 of 27 that leave whole, which misses. Another 5 of its slowest cases hadn't ended. No rate was checked for a precursor of Mo, Ru or Hf, on a native oxide, or for any precursor on a layer.", "In r²SCAN+rVV10, 39 bound states moved by 0.02 eV on average (1% of the binding), and by 0.2 eV at most. The tops of 34 fastest reactions moved by 0.11 eV (11% of the barrier): four were lower by 0.1 to 0.5 eV, and three were higher, the worst by 0.8 and 1.2 eV. Once a slower reaction's top fell by 0.5 eV, which made it the fastest. Both searches share their potentials and their rules for sites, so they can miss the same path.", "Outside the rates, energies are electronic ones, extrapolated to no smearing, with no zero-point, thermal or entropy terms and no spin–orbit coupling. They hold for this slab and coverage, and the slab's size wasn't varied for this case.", "The face is one ideal slab, without steps, defects or impurities other than any that its description names, and it carries one such molecule in each cell.", "These are calculated steps on ideal slabs, and no forecast of whether or where a film grows, even where the methods agree. A rule that we built on such steps called 22 of 50 published cases of selective deposition rightly (44%), where always saying “no selectivity” gets 25."], "doubts": ["This is one patch of 1.2 nm² of one glass, whose sites differ from each other and from other patches'.", "Some of these results are doubtful; see the notes after them."], "binding": {"value": {"quantity": "adsorption energy, which is negative where it binds. With its sign turned it's the barrier to desorption, if none lies in the way of adsorption", "eV": {"r²SCAN+rVV10": -2.75, "HSE06-D3(BJ)": -2.84, "optB88-vdW": -2.66, "rev-vdW-DF2": -2.3, "ωB97M-V": -2.9}, "agreement": "The slab's 5 methods with dispersion agree on the sign, and span 0.60 eV, or 22% of r²SCAN+rVV10's value."}, "relaxed_poses_above_the_lowest_in_r²SCAN+rVV10_eV": "0.00, 0.08, 0.16, 0.16, 0.38, 0.43, 0.46. These are the relaxations' own energies, before any search for a lower magnetic state.", "held_by": "1 bond between its Al and the face's O and 1 bond between its O and the face's Hf", "shortest_distances_Å": {"its Al to the face's O": 1.85, "its O to the face's Hf": 2.2}, "its_most_stretched_bond": "Al–O, by 7%", "states": {"the surface alone": {"bonded_neighbours_Å": {"Hf73": "O59 1.95, O63 2.05, O76 2.08, O77 2.09, O66 2.20, O67 2.23", "O76": "Hf73 2.08, Hf69 2.10, Hf60 2.14"}, "bader_charges_e": {"Hf73": 2.67, "O76": -1.35}, "gap_eV": {"r²SCAN+rVV10": 4.29, "HSE06-D3(BJ)": 5.31}, "band_edges_from_the_vacuum_eV": {"r²SCAN+rVV10": {"highest_filled": -5.69, "lowest_empty": -1.4}, "HSE06-D3(BJ)": {"highest_filled": -6.39, "lowest_empty": -1.07}}, "dipole_e_Å": 0.45}, "the free molecule": {"bonded_neighbours_Å": {"Al106": "O118 1.70, C107 1.94, C111 1.95", "O118": "C116 1.42, Al106 1.70"}, "bader_charges_e": {"Al106": 2.4, "O118": -1.43}, "homo_lumo_gap_eV": {"r²SCAN+rVV10": 5.97, "HSE06-D3(BJ)": 6.39}}, "the bound molecule": {"bonded_neighbours_Å": {"Hf73": "O59 2.01, O63 2.04, O66 2.09, O77 2.15, O118 2.20, O76 2.32, O67 2.55", "O76": "Al106 1.85, Hf69 2.17, Hf60 2.21, Hf73 2.32", "Al106": "O118 1.82, O76 1.85, C111 1.96, C107 1.98", "O118": "C116 1.43, Al106 1.82, Hf73 2.20"}, "bader_charges_e": {"Hf73": 2.73, "O76": -1.51, "Al106": 2.46, "O118": -1.39, "sum over the atoms from the gas": 0.08}, "gap_eV": {"r²SCAN+rVV10": 4.31, "HSE06-D3(BJ)": 5.3}, "dipole_e_Å": 0.44}}, "vibrations": {"method": "r²SCAN+rVV10, harmonic, with imaginary wavenumbers written as negative", "moving_atoms": "C5H13AlO2", "zero_point_energy_less_the_reactants_eV": 0.09, "wavenumbers_per_cm": [3110, 3100, 3098, 3087, 3078, 3066, 3052, 3045, 3038, 3021, 2991, 2984, 2980, 1503, 1493, 1488, 1479, 1477, 1451, 1447, 1440, 1398, 1388, 1376, 1357, 1210, 1197, 1188, 1158, 1148, 986, 933, 918, 847, 722, 698, 677, 635, 603, 595, 579, 563, 507, 482, 433, 408, 381, 321, 283, 270, 257, 220, 206, 199, 181, 170, 156, 145, 115, 88, 81, 69, 52]}, "positions_Å": "O59 17.70 10.45 13.61; Hf60 21.48 11.88 13.98; O63 19.55 12.56 14.31; O66 17.20 12.79 15.08; O67 18.99 8.70 14.92; Hf69 21.18 8.55 14.75; Hf73 18.48 11.16 15.32; O76 20.70 10.51 15.52; O77 16.82 10.94 16.67; Al106 20.78 10.61 17.37; C107 20.10 8.90 18.09; H108 19.08 8.65 17.78; H109 20.08 8.99 19.18; H110 20.72 8.02 17.87; C111 22.35 11.30 18.31; H112 23.03 10.46 18.48; H113 22.08 11.66 19.31; H114 22.90 12.10 17.82; C115 19.62 13.95 18.22; C116 18.84 12.65 18.23; C117 18.83 11.97 19.59; O118 19.39 11.78 17.23; H119 19.21 14.66 18.94; H120 19.60 14.39 17.21; H121 20.67 13.78 18.48; H122 17.81 12.85 17.94; H123 18.27 11.04 19.54; H124 19.84 11.76 19.93; H125 18.35 12.62 20.33"}, "reactions": [{"sort": "exchange of its OiPr with the face's O–H", "equation": "O–H* + AlMe₂(OiPr) → O–AlMe₂* + iPrOH", "reacting_bonds": {"where_the_path's_search_began": "at an OH bonded to one Hf, with the proton of a neighbour, an OH bonded to two Hf", "bonds_to_form": ["H99–O118", "Al106–O103"], "bonds_to_break": ["O72–H99"], "bonds_free_to_break_or_stay": ["Al106–O118"]}, "outcome": "One saddle was found on the path.", "values": [{"quantity": "barrier, from the bound molecule to the highest saddle", "eV": {"r²SCAN+rVV10": 0.47, "HSE06-D3(BJ)": 0.48, "optB88-vdW": 0.46, "rev-vdW-DF2": 0.3, "ωB97M-V": 0.73}, "agreement": "The slab's 5 methods with dispersion span 0.43 eV, or 91% of r²SCAN+rVV10's value."}, {"quantity": "energy of the highest saddle, from the reactants apart", "eV": {"r²SCAN+rVV10": -2.28, "HSE06-D3(BJ)": -2.36, "optB88-vdW": -2.19, "rev-vdW-DF2": -2.0, "ωB97M-V": -2.17}, "agreement": "The slab's 5 methods with dispersion agree on the sign, and span 0.36 eV, or 16% of r²SCAN+rVV10's value."}, {"quantity": "reaction energy with all the products on the surface, from the reactants apart", "eV": {"r²SCAN+rVV10": -2.29, "HSE06-D3(BJ)": -2.36, "optB88-vdW": -2.21, "rev-vdW-DF2": -2.01, "ωB97M-V": -2.19}, "agreement": "The slab's 5 methods with dispersion agree on the sign, and span 0.35 eV, or 15% of r²SCAN+rVV10's value."}, {"quantity": "reaction energy with the by-product in the gas, from the reactants apart", "eV": {"r²SCAN+rVV10": -1.69, "HSE06-D3(BJ)": -1.83, "optB88-vdW": -1.57, "rev-vdW-DF2": -1.48, "ωB97M-V": -1.68}, "agreement": "The slab's 5 methods with dispersion agree on the sign, and span 0.35 eV, or 21% of r²SCAN+rVV10's value."}, {"quantity": "desorption energy of the by-product, which includes the surface's relaxation afterwards, with no barrier searched for", "eV": {"r²SCAN+rVV10": 0.6, "HSE06-D3(BJ)": 0.53, "optB88-vdW": 0.64, "rev-vdW-DF2": 0.53, "ωB97M-V": 0.51}, "agreement": "The slab's 5 methods with dispersion agree on the sign, and span 0.13 eV, or 22% of r²SCAN+rVV10's value."}], "states": [{"state": "the path's start", "is": "a minimum", "energy_eV": -2.3, "lengths_Å": {"H99–O118": 1.41, "Al106–O103": 1.85, "O72–H99": 1.07, "Al106–O118": 1.8}, "bonded_neighbours_Å": {"O72": "H99 1.07, Hf74 2.06, Hf55 2.12", "H99": "O72 1.07", "O103": "H104 1.00, Al106 1.85, Hf55 2.10", "Al106": "O118 1.80, O103 1.85, C107 1.96, C111 1.97", "O118": "C116 1.42, Al106 1.80"}, "bader_charges_e": {"O72": -1.36, "H99": 0.65, "O103": -1.44, "Al106": 2.47, "O118": -1.36, "sum over the atoms from the gas": 0.07}, "gap_eV": {"r²SCAN+rVV10": 3.82, "HSE06-D3(BJ)": 4.82}, "dipole_e_Å": -0.15}, {"state": "the saddle", "is": "a saddle", "energy_eV": -2.28, "lengths_Å": {"H99–O118": 1.19, "Al106–O103": 1.83, "O72–H99": 1.23, "Al106–O118": 1.84}, "angles_deg": {"O72–H99–O118": 170, "Al106–O118–H99": 104, "O118–Al106–O103": 100}, "imaginary_wavenumber_per_cm": 253, "bonded_neighbours_Å": {"O72": "H99 1.23, Hf74 2.04, Hf55 2.09", "H99": "O118 1.19, O72 1.23", "O103": "H104 1.00, Al106 1.83, Hf55 2.11", "Al106": "O103 1.83, O118 1.84, C107 1.96, C111 1.96", "O118": "H99 1.19, C116 1.44, Al106 1.84"}, "bader_charges_e": {"O72": -1.34, "H99": 0.64, "O103": -1.45, "Al106": 2.47, "O118": -1.33}, "gap_eV": {"r²SCAN+rVV10": 4.17, "HSE06-D3(BJ)": 5.17}, "dipole_e_Å": 0.05}, {"state": "the path's end", "is": "a minimum", "energy_eV": -2.29, "lengths_Å": {"H99–O118": 1.09, "Al106–O103": 1.82, "O72–H99": 1.37, "Al106–O118": 1.86}, "bonded_neighbours_Å": {"O72": "Hf74 2.02, Hf55 2.07", "H99": "O118 1.09", "O103": "H104 1.00, Al106 1.82, Hf55 2.12", "Al106": "O103 1.82, O118 1.86, C107 1.96, C111 1.96", "O118": "H99 1.09, C116 1.45, Al106 1.86"}, "bader_charges_e": {"O72": -1.34, "H99": 0.65, "O103": -1.46, "Al106": 2.47, "O118": -1.32}, "gap_eV": {"r²SCAN+rVV10": 4.31, "HSE06-D3(BJ)": 5.35}, "dipole_e_Å": 0.18}, {"state": "the surface after the step", "is": "a minimum", "lengths_Å": {"Al106–O103": 1.86}, "bonded_neighbours_Å": {"O72": "Al106 1.82, Hf74 2.04, Hf55 2.14", "O103": "H104 0.98, Al106 1.86, Hf55 2.13", "Al106": "O72 1.82, O103 1.86, C107 1.96, C111 1.97"}, "bader_charges_e": {"O72": -1.48, "O103": -1.43, "Al106": 2.46}, "gap_eV": {"r²SCAN+rVV10": 3.88, "HSE06-D3(BJ)": 4.86}, "band_edges_from_the_vacuum_eV": {"r²SCAN+rVV10": {"highest_filled": -5.97, "lowest_empty": -2.09}, "HSE06-D3(BJ)": {"highest_filled": -6.58, "lowest_empty": -1.72}}, "dipole_e_Å": 0.01, "other_bonds_since_the_reactants": "O72–Al106 formed"}, {"state": "the leaving gas", "is": "a molecule of C₃H₈O", "lengths_Å": {"H99–O118": 0.96}, "bonded_neighbours_Å": {"H99": "O118 0.96", "O118": "H99 0.96, C116 1.43"}, "bader_charges_e": {"H99": 0.55, "O118": -1.11}, "homo_lumo_gap_eV": {"r²SCAN+rVV10": 6.31, "HSE06-D3(BJ)": 6.9}}], "vibrations_at_its_top": {"method": "r²SCAN+rVV10, harmonic, with imaginary wavenumbers written as negative", "moving_atoms": "C5H15AlO2", "zero_point_energy_less_the_reactants_eV": -0.0, "wavenumbers_per_cm": [3108, 3097, 3088, 3077, 3074, 3071, 3060, 3055, 3048, 3019, 3014, 3002, 2990, 2986, 1563, 1502, 1482, 1478, 1468, 1454, 1451, 1448, 1443, 1403, 1383, 1382, 1360, 1241, 1216, 1213, 1211, 1188, 1156, 1141, 969, 940, 927, 856, 843, 771, 716, 699, 640, 633, 609, 589, 562, 504, 446, 436, 411, 354, 281, 268, 239, 221, 189, 182, 141, 134, 127, 107, 99, 95, 85, 65, 42, 32, -26]}, "positions_Å": {"the saddle": "Hf55 4.22 4.70 16.76; O72 5.07 2.92 17.46; Hf74 4.90 1.45 16.07; H99 5.82 3.05 18.43; O103 5.21 5.64 18.38; H104 5.86 6.31 18.04; Al106 5.63 4.88 19.99; C107 3.91 4.36 20.76; H108 4.01 3.79 21.69; H109 3.35 3.71 20.07; H110 3.27 5.21 20.98; C111 6.95 6.03 20.88; H112 6.52 7.00 21.15; H113 7.82 6.24 20.25; H114 7.34 5.60 21.81; C115 8.34 3.75 17.95; C116 7.86 3.15 19.26; C117 8.17 1.67 19.37; O118 6.44 3.34 19.40; H119 9.42 3.62 17.85; H120 8.12 4.82 17.92; H121 7.85 3.28 17.10; H122 8.32 3.68 20.10; H123 7.82 1.28 20.33; H124 7.67 1.12 18.57; H125 9.24 1.50 19.30", "the surface after the step": "Hf55 4.21 4.63 16.68; O72 5.12 2.88 17.51; Hf74 4.93 1.42 16.11; O103 5.33 5.27 18.38; H104 5.91 6.04 18.16; Al106 6.15 3.66 18.80; C107 5.64 3.05 20.58; H108 6.00 2.04 20.80; H109 4.55 3.04 20.71; H110 6.04 3.70 21.37; C111 8.04 3.68 18.24; H112 8.61 4.50 18.68; H113 8.13 3.77 17.15; H114 8.56 2.75 18.53"}}, {"sort": "scission of its Al–Me bond", "equation": "AlMe₂(OiPr) → AlMe(OiPr)* + Me*", "reacting_bonds": {"where_the_path's_search_began": "with the molecule's Al brought to an OH bonded to one Hf, and its C to a Hf atom bonded to six O", "bonds_to_form": ["Al106–O100", "C111–Hf73"], "bonds_to_break": ["Al106–C111"]}, "outcome": "One saddle was found on the path.", "values": [{"quantity": "barrier, from the bound molecule to the highest saddle", "eV": {"r²SCAN+rVV10": 0.77, "HSE06-D3(BJ)": 0.86, "optB88-vdW": 0.91, "rev-vdW-DF2": 0.85, "ωB97M-V": 0.86}, "agreement": "The slab's 5 methods with dispersion span 0.14 eV, or 18% of r²SCAN+rVV10's value."}, {"quantity": "energy of the highest saddle, from the reactants apart", "eV": {"r²SCAN+rVV10": -1.98, "HSE06-D3(BJ)": -1.98, "optB88-vdW": -1.75, "rev-vdW-DF2": -1.45, "ωB97M-V": -2.04}, "agreement": "The slab's 5 methods with dispersion agree on the sign, and span 0.59 eV, or 30% of r²SCAN+rVV10's value."}, {"quantity": "reaction energy with all the products on the surface, from the reactants apart", "eV": {"r²SCAN+rVV10": -2.3, "HSE06-D3(BJ)": -2.32, "optB88-vdW": -2.12, "rev-vdW-DF2": -1.79, "ωB97M-V": -2.37}, "agreement": "The slab's 5 methods with dispersion agree on the sign, and span 0.58 eV, or 25% of r²SCAN+rVV10's value."}], "states": [{"state": "the saddle", "is": "a saddle", "energy_eV": -1.98, "lengths_Å": {"Al106–O100": 1.83, "C111–Hf73": 2.37, "Al106–C111": 2.62}, "angles_deg": {"C111–Al106–O100": 140, "Al106–C111–Hf73": 81}, "imaginary_wavenumber_per_cm": 114, "bonded_neighbours_Å": {"Hf73": "O59 2.05, O76 2.07, O63 2.08, O77 2.22, O67 2.24, O66 2.25, C111 2.37", "O100": "H101 0.97, Al106 1.83, Hf71 2.22", "Al106": "O100 1.83, O118 1.83, O77 1.84, C107 1.97", "C111": "H113 1.09, H114 1.10, H112 1.11, Hf73 2.37"}, "bader_charges_e": {"Hf73": 2.65, "O100": -1.43, "Al106": 2.52, "C111": -0.57, "sum over the atoms from the gas": 0.28}, "gap_eV": {"r²SCAN+rVV10": 4.28, "HSE06-D3(BJ)": 5.18}, "dipole_e_Å": 0.42, "other_bonds_since_the_reactants": "Hf71–O118 and O77–Al106 formed, and O51–Hf55 parted"}, {"state": "the path's end", "is": "a minimum", "energy_eV": -2.3, "lengths_Å": {"Al106–O100": 1.77, "C111–Hf73": 2.3, "Al106–C111": 3.84}, "bonded_neighbours_Å": {"Hf73": "O76 2.05, O63 2.05, O59 2.11, O77 2.25, O66 2.28, O67 2.31, C111 2.30", "O100": "H101 0.98, Al106 1.77, Hf71 2.28", "Al106": "O100 1.77, O118 1.80, O77 1.83, C107 1.95", "C111": "H113 1.10, H114 1.10, H112 1.10, Hf73 2.30"}, "bader_charges_e": {"Hf73": 2.64, "O100": -1.47, "Al106": 2.52, "C111": -0.48, "sum over the atoms from the gas": 0.31}, "gap_eV": {"r²SCAN+rVV10": 3.94, "HSE06-D3(BJ)": 4.83}, "dipole_e_Å": 0.48, "other_bonds_since_the_reactants": "Hf71–O118 and O77–Al106 formed, and O51–Hf55 parted"}]}, {"sort": "exchange of its Me with the face's O–H", "equation": "O–H* + AlMe₂(OiPr) → O–AlMe(OiPr)* + CH₄", "reacting_bonds": {"where_the_path's_search_began": "at an OH bonded to one Hf, with the proton of a neighbour, an OH bonded to two Hf", "bonds_to_form": ["H99–C107", "Al106–O103"], "bonds_to_break": ["O72–H99", "Al106–C107"]}, "outcome": "One saddle was found on the path. The product has a lower form, which DFT relaxed from another start, and the way to it wasn't calculated.", "values": [{"quantity": "barrier, from the bound molecule to the highest saddle", "eV": {"r²SCAN+rVV10": 0.93, "HSE06-D3(BJ)": 1.08, "optB88-vdW": 0.97, "rev-vdW-DF2": 0.86, "ωB97M-V": 1.23}, "agreement": "The slab's 5 methods with dispersion span 0.37 eV, or 40% of r²SCAN+rVV10's value."}, {"quantity": "energy of the highest saddle, from the reactants apart", "eV": {"r²SCAN+rVV10": -1.82, "HSE06-D3(BJ)": -1.75, "optB88-vdW": -1.69, "rev-vdW-DF2": -1.44, "ωB97M-V": -1.67}, "agreement": "The slab's 5 methods with dispersion agree on the sign, and span 0.38 eV, or 21% of r²SCAN+rVV10's value."}, {"quantity": "reaction energy with all the products on the surface, from the reactants apart", "eV": {"r²SCAN+rVV10": -3.54, "HSE06-D3(BJ)": -3.53, "optB88-vdW": -3.44, "rev-vdW-DF2": -3.1, "ωB97M-V": -3.55}, "agreement": "The slab's 5 methods with dispersion agree on the sign, and span 0.45 eV, or 13% of r²SCAN+rVV10's value."}, {"quantity": "reaction energy with the by-product in the gas, from the reactants apart", "eV": {"r²SCAN+rVV10": -3.24, "HSE06-D3(BJ)": -3.22, "optB88-vdW": -3.11, "rev-vdW-DF2": -2.88, "ωB97M-V": -3.21}, "agreement": "The slab's 5 methods with dispersion agree on the sign, and span 0.36 eV, or 11% of r²SCAN+rVV10's value."}, {"quantity": "the same, with the product in its settled form", "eV": {"r²SCAN+rVV10": -3.91, "HSE06-D3(BJ)": -3.9, "optB88-vdW": -3.76, "rev-vdW-DF2": -3.5, "ωB97M-V": -3.9}, "agreement": "The slab's 5 methods with dispersion agree on the sign, and span 0.41 eV, or 10% of r²SCAN+rVV10's value."}, {"quantity": "desorption energy of the by-product, which includes the surface's relaxation afterwards, with no barrier searched for", "eV": {"r²SCAN+rVV10": 0.3, "HSE06-D3(BJ)": 0.31, "optB88-vdW": 0.33, "rev-vdW-DF2": 0.22, "ωB97M-V": 0.34}, "agreement": "The slab's 5 methods with dispersion agree on the sign, and span 0.12 eV, or 40% of r²SCAN+rVV10's value."}], "states": [{"state": "the saddle", "is": "a saddle", "energy_eV": -1.82, "lengths_Å": {"H99–C107": 1.32, "Al106–O103": 1.8, "O72–H99": 1.35, "Al106–C107": 2.13}, "angles_deg": {"O72–H99–C107": 161, "Al106–C107–H99": 70, "C107–Al106–O103": 121}, "imaginary_wavenumber_per_cm": 985, "bonded_neighbours_Å": {"O72": "Hf74 2.05, Hf55 2.08", "H99": "C107 1.32", "O103": "H104 0.99, Al106 1.80, Hf55 2.18", "Al106": "O118 1.79, O103 1.80, C111 1.95, C107 2.13", "C107": "H109 1.09, H110 1.09, H108 1.10, H99 1.32, Al106 2.13"}, "bader_charges_e": {"O72": -1.31, "H99": 0.4, "O103": -1.43, "Al106": 2.49, "C107": -0.61}, "gap_eV": {"r²SCAN+rVV10": 4.31, "HSE06-D3(BJ)": 5.3}, "dipole_e_Å": 0.5, "other_bonds_since_the_reactants": "Hf71–O118 formed"}, {"state": "the path's end", "is": "a minimum", "energy_eV": -3.54, "lengths_Å": {"H99–C107": 1.09, "Al106–O103": 1.84, "O72–H99": 3.79, "Al106–C107": 3.83}, "bonded_neighbours_Å": {"O72": "Al106 1.81, Hf74 2.11, Hf55 2.15", "H99": "C107 1.09", "O103": "H104 0.96, Al106 1.84, Hf55 2.18", "Al106": "O72 1.81, O103 1.84, O118 1.84, C111 1.95", "C107": "H108 1.09, H109 1.09, H110 1.09, H99 1.09"}, "bader_charges_e": {"O72": -1.5, "H99": 0.01, "O103": -1.39, "Al106": 2.51, "C107": -0.02}, "gap_eV": {"r²SCAN+rVV10": 4.29, "HSE06-D3(BJ)": 5.22}, "dipole_e_Å": 0.5, "other_bonds_since_the_reactants": "Hf71–O118 and O72–Al106 formed"}, {"state": "the surface after the step", "is": "a minimum", "lengths_Å": {"Al106–O103": 1.84}, "bonded_neighbours_Å": {"O72": "Al106 1.81, Hf74 2.11, Hf55 2.14", "O103": "H104 0.96, Al106 1.84, Hf55 2.19", "Al106": "O72 1.81, O103 1.84, O118 1.84, C111 1.95"}, "bader_charges_e": {"O72": -1.5, "O103": -1.39, "Al106": 2.51}, "gap_eV": {"r²SCAN+rVV10": 4.28, "HSE06-D3(BJ)": 5.19}, "band_edges_from_the_vacuum_eV": {"r²SCAN+rVV10": {"highest_filled": -5.59, "lowest_empty": -1.31}, "HSE06-D3(BJ)": {"highest_filled": -6.27, "lowest_empty": -1.08}}, "dipole_e_Å": 0.51, "other_bonds_since_the_reactants": "Hf71–O118 and O72–Al106 formed"}, {"state": "the settled product", "bonded_neighbours_Å": {"O72": "H104 0.96, Hf74 2.14, Hf55 2.18", "O103": "Al106 1.73, Hf55 1.94", "Al106": "O103 1.73, O118 1.82, O100 1.84, C111 1.95"}, "bader_charges_e": {"O72": -1.31, "O103": -1.47, "Al106": 2.51}, "gap_eV": {"r²SCAN+rVV10": 4.34, "HSE06-D3(BJ)": 5.36}, "dipole_e_Å": 0.39}]}], "rates": {"about": "Rates are by transition-state theory, from each named method's energies on r²SCAN+rVV10's structures, with a value for each temperature. The spread is the range of the methods' logarithms. rev-vdW-DF2 and optB88-vdW are close kin, so their agreement shows little. Gases are ideal, with their translation, rigid rotation, symmetry number and spin. Calculated vibrations are r²SCAN+rVV10's harmonic ones, of the whole molecule and of the surface's light atoms that it engages. A small imaginary one counts as real, and any under 50 cm⁻¹ is raised to that. Estimated vibrations come from a rule of ours, which turns a gas's rigid motions into soft vibrations and is fitted to calculated ones, so their prefactors are only typical ones. On 919 calculated states, most of them outside that fit, it misses the free energy's thermal part by 12% on average (about 13-fold in a rate at 280 °C), and by far more with bulky ligands, so it's shifted to match a like calculated state where there is one. Every site is taken to cover 0.2 nm², to match the calculated one, to ignore its neighbours and to trap each molecule that strikes it while it's empty. Desorption follows from that by detailed balance. “At once” marks a constant over kT/h, about 10¹³ s⁻¹, where this theory fails and no spread is given. A reaction's rate is how fast an unreacted site is converted for good, if that were its only reaction. A product can fall back until its by-product leaves, or until a further step uses it up, which is assumed to take a second. Only the time that a site spends unreacted is counted, so a rate can exceed that step's. The rate includes the wait for a molecule, so it can't exceed the collisions, and methods that all reach that limit may still differ on the barrier. Tunnelling, other conformers and a weakly bound molecule's free gliding are left out, so the spread isn't the whole error. These are single steps on an ideal face, and not rates of growth.", "celsius": [150, 250, 350, 450], "gas_pressure_Pa": 10, "log10_collisions_with_a_site_per_second": [4.4, 4.3, 4.3, 4.3], "the_whole_molecule": {"vibrations": "calculated", "entropy_of_adsorption_J_per_mol_K_at_250_C_and_1_bar": -244, "desorption": {"log10_prefactor_per_second_at_250_C": 20.9, "arrhenius_activation_energy_eV_at_250_C": {"r²SCAN+rVV10": 2.64, "rev-vdW-DF2": 2.19, "optB88-vdW": 2.54, "HSE06-D3(BJ)": 2.72, "ωB97M-V": 2.79}, "log10_rate_constant_per_second": {"r²SCAN+rVV10": [-10.6, -4.5, -0.5, 2.4], "rev-vdW-DF2": [-5.2, -0.2, 3.2, 5.6], "optB88-vdW": [-9.5, -3.6, 0.3, 3.1], "HSE06-D3(BJ)": [-11.6, -5.4, -1.2, 1.9], "ωB97M-V": [-12.3, -6.0, -1.7, 1.4], "spread": [7.1, 5.8, 4.9, 4.2]}}, "log10_share_of_sites_taken_if_it_did_not_react": {"r²SCAN+rVV10": [0.0, 0.0, 0.0, 0.0], "rev-vdW-DF2": [0.0, 0.0, 0.0, -1.4], "optB88-vdW": [0.0, 0.0, 0.0, 0.0], "HSE06-D3(BJ)": [0.0, 0.0, 0.0, 0.0], "ωB97M-V": [0.0, 0.0, 0.0, 0.0], "spread": [0.0, 0.0, 0.0, 1.4]}}, "reactions": [{"equation": "O–H* + AlMe₂(OiPr) → O–AlMe₂* + iPrOH", "vibrations": "calculated", "over_its_transition_state_from_the_bound_molecule": {"log10_prefactor_per_second_at_250_C": 12.8, "arrhenius_activation_energy_eV_at_250_C": {"r²SCAN+rVV10": 0.36, "rev-vdW-DF2": 0.19, "optB88-vdW": 0.35, "HSE06-D3(BJ)": 0.36, "ωB97M-V": 0.62}, "log10_rate_constant_per_second": {"r²SCAN+rVV10": [8.6, 9.4, 10.0, 10.3], "rev-vdW-DF2": [10.6, 11.0, 11.3, 11.5], "optB88-vdW": [8.7, 9.5, 10.0, 10.4], "HSE06-D3(BJ)": [8.5, 9.4, 9.9, 10.3], "ωB97M-V": [5.5, 6.9, 7.9, 8.5], "spread": [5.1, 4.1, 3.4, 3.0]}}, "log10_reverse_rate_constant_per_second": {"r²SCAN+rVV10": ["at once", "at once", "at once", "at once"], "rev-vdW-DF2": ["at once", "at once", "at once", "at once"], "optB88-vdW": ["at once", "at once", "at once", "at once"], "HSE06-D3(BJ)": ["at once", "at once", "at once", "at once"], "ωB97M-V": ["at once", "at once", "at once", "at once"]}, "desorption_of_its_by_product": {"log10_prefactor_per_second_at_250_C": 18.0, "arrhenius_activation_energy_eV_at_250_C": {"r²SCAN+rVV10": 0.57, "optB88-vdW": 0.61}, "log10_rate_constant_per_second": {"r²SCAN+rVV10": [11.3, 12.6, "at once", "at once"], "rev-vdW-DF2": [12.1, "at once", "at once", "at once"], "optB88-vdW": [10.7, 12.2, 13.1, "at once"], "HSE06-D3(BJ)": [12.0, "at once", "at once", "at once"], "ωB97M-V": [12.4, "at once", "at once", "at once"], "spread": [1.7, null, null, null]}}, "log10_chance_that_a_colliding_molecule_reacts_before_it_leaves": {"r²SCAN+rVV10": [0.0, 0.0, 0.0, 0.0], "rev-vdW-DF2": [0.0, 0.0, 0.0, 0.0], "optB88-vdW": [0.0, 0.0, 0.0, 0.0], "HSE06-D3(BJ)": [0.0, 0.0, 0.0, 0.0], "ωB97M-V": [0.0, 0.0, 0.0, 0.0], "spread": [0.0, 0.0, 0.0, 0.0]}, "log10_rate_per_site_per_second_if_it_were_the_only_reaction": {"r²SCAN+rVV10": [4.4, 4.3, 4.3, 4.3], "rev-vdW-DF2": [4.4, 4.3, 4.3, 4.3], "optB88-vdW": [4.4, 4.3, 4.3, 4.3], "HSE06-D3(BJ)": [4.4, 4.3, 4.3, 4.3], "ωB97M-V": [4.1, 4.3, 4.3, 4.3], "spread": [0.3, 0.0, 0.0, 0.0]}}, {"equation": "AlMe₂(OiPr) → AlMe(OiPr)* + Me*", "note": "By r²SCAN+rVV10 at 150 °C its product mostly falls back, so its rate rests on the assumed further step, and would be higher if that is quicker.", "vibrations": "calculated and estimated", "over_its_transition_state_from_the_bound_molecule": {"log10_prefactor_per_second_at_250_C": 12.8, "log10_rate_constant_per_second": {"r²SCAN+rVV10": [4.3, 6.0, 7.1, 7.9], "rev-vdW-DF2": [3.4, 5.2, 6.4, 7.3], "optB88-vdW": [2.7, 4.7, 6.0, 6.9], "HSE06-D3(BJ)": [3.4, 5.2, 6.4, 7.3], "ωB97M-V": [3.3, 5.1, 6.3, 7.2], "spread": [1.6, 1.3, 1.1, 1.0]}}, "log10_rate_per_site_per_second_if_it_were_the_only_reaction": {"r²SCAN+rVV10": [-4.4, -3.6, -3.0, -2.7], "rev-vdW-DF2": [-5.1, -4.1, -3.5, -4.4], "optB88-vdW": [-5.3, -4.4, -3.7, -3.3], "HSE06-D3(BJ)": [-5.2, -4.2, -3.6, -3.1], "ωB97M-V": [-5.3, -4.3, -3.7, -3.2], "spread": [0.9, 0.8, 0.7, 1.7]}}, {"equation": "O–H* + AlMe₂(OiPr) → O–AlMe(OiPr)* + CH₄", "vibrations": "calculated and estimated", "over_its_transition_state_from_the_bound_molecule": {"log10_prefactor_per_second_at_250_C": 12.8, "log10_rate_constant_per_second": {"r²SCAN+rVV10": [3.1, 5.0, 6.2, 7.1], "rev-vdW-DF2": [3.9, 5.6, 6.8, 7.6], "optB88-vdW": [2.6, 4.6, 5.9, 6.8], "HSE06-D3(BJ)": [1.3, 3.5, 5.0, 6.1], "ωB97M-V": [-0.5, 2.1, 3.8, 5.0], "spread": [4.4, 3.5, 3.0, 2.6]}}, "log10_rate_per_site_per_second_if_it_were_the_only_reaction": {"r²SCAN+rVV10": [3.1, 4.2, 4.3, 4.3], "rev-vdW-DF2": [3.8, 4.3, 4.3, 4.3], "optB88-vdW": [2.6, 4.1, 4.3, 4.3], "HSE06-D3(BJ)": [1.3, 3.4, 4.2, 4.3], "ωB97M-V": [-0.5, 2.1, 3.7, 4.2], "spread": [4.3, 2.2, 0.6, 0.1]}}]}, "notes_on_the_results": {"doubts": ["The face has rearranged under the bound molecule, in that 2 of its Hf–O bonds parted. The binding includes that, and no barrier to it was searched for."]}, "run_times": ["placing of the adsorbate's starts, by geometry alone: 3 s on 4 vCPUs (Intel Xeon).", "relaxations with a learned potential, and not DFT, 2 runs (125 atoms): 2 to 50 s each on one shared H100.", "anneals by molecular dynamics, and relaxations with a learned potential, and not DFT, 4 runs (113 to 125 atoms): 15 to 49 s each on one shared H100.", "search for poses with the learned potential PET-MAD-S 1.6.0 and D3 (125 atoms): 1,629 s on 16 vCPUs (AMD EPYC).", "r²SCAN+rVV10 relaxation, with the learned potential PET-MAD choosing the steps, 17 runs (105 to 125 atoms): 51 to 272 s each on 16 vCPUs (AMD EPYC, Intel Xeon).", "r²SCAN+rVV10 single point, with a search for lower electronic states, 21 runs (105 to 125 atoms): 91 to 534 s each on 16 vCPUs (AMD EPYC, Intel Xeon).", "r²SCAN+rVV10 relaxation of a molecule in the DFT code, with the learned potential PET-MAD choosing the steps, 3 runs (5 to 20 atoms): 22 to 69 s each on 8 vCPUs (AMD EPYC, Intel Xeon).", "r²SCAN+rVV10 single point of a molecule in the DFT code, with a search for lower electronic states, 3 runs (5 to 20 atoms): 33 to 46 s each on 8 vCPUs (AMD EPYC, Intel Xeon).", "search for the step's paths with the learned potential PET-MAD and D3(BJ), 3 runs (125 atoms): 2,296 to 4,655 s each on 32 vCPUs (AMD EPYC, Intel Xeon).", "first guesses at the step's saddles with the learned potential PET-MAD and D3(BJ), 3 runs (125 atoms): 352 to 611 s each on 16 vCPUs (AMD EPYC).", "searches for saddles and their ends with a learned potential, and not DFT, 9 runs (125 atoms): 12 to 406 s each on one shared H100.", "turning groups about their bonds, with no energies, 3 runs: 3 to 4 s each on 4 vCPUs (Intel Xeon).", "checks of the proposed structures with the learned potential PET-MAD and D3(BJ), 3 runs (125 atoms): 370 to 1,688 s each on 8 vCPUs (AMD EPYC).", "r²SCAN+rVV10 search for saddles and their ends in the DFT code, with the learned potential PET-MAD choosing the steps, 3 runs (125 atoms): 776 to 1,599 s each on 32 vCPUs (AMD EPYC, Intel Xeon).", "rev-vdW-DF2 single point of a molecule in the DFT code, with a search for lower electronic states, 3 runs (5 to 20 atoms): 16 to 150 s each on 8 vCPUs (Intel Xeon).", "optB88-vdW single point of a molecule in the DFT code, with a search for lower electronic states, 3 runs (5 to 20 atoms): 16 to 50 s each on 8 vCPUs (AMD EPYC, Intel Xeon).", "HSE06-D3(BJ) single point of a molecule in the DFT code, with a search for lower electronic states (20 atoms): 12 s on one H100.", "ωB97M-V single point of a molecule in the DFT code, with a search for lower electronic states (20 atoms): 17 s on one H100.", "HSE06-D3(BJ) single point of a molecule in the DFT code, with a search for lower electronic states, 2 runs (5 to 12 atoms): 15 to 59 s each on 8 vCPUs (Intel Xeon).", "ωB97M-V single point of a molecule in the DFT code, with a search for lower electronic states, 2 runs (5 to 12 atoms): 44 to 123 s each on 8 vCPUs (Intel Xeon).", "rev-vdW-DF2 single point, with a search for lower electronic states, 4 runs (105 to 125 atoms): 53 to 192 s each on 16 vCPUs (AMD EPYC, Intel Xeon).", "optB88-vdW single point, with a search for lower electronic states, 4 runs (105 to 125 atoms): 46 to 81 s each on 16 vCPUs (AMD EPYC, Intel Xeon).", "HSE06-D3(BJ) single point, with a search for lower electronic states (105 atoms): 24 s on one H200.", "ωB97M-V single point, with a search for lower electronic states (105 atoms): 50 s on one H200.", "rev-vdW-DF2 single points on 4 structures in the DFT code, with a search for lower electronic states, 2 runs (125 atoms): 310 to 995 s each on 16 vCPUs (AMD EPYC, Intel Xeon).", "optB88-vdW single points on 4 structures in the DFT code, with a search for lower electronic states, 2 runs (125 atoms): 311 to 338 s each on 16 vCPUs (AMD EPYC).", "HSE06-D3(BJ) single points on 4 structures in the DFT code, with a search for lower electronic states, 2 runs (125 atoms): 5,686 to 7,234 s each on 16 vCPUs (Intel Xeon).", "ωB97M-V single points on 4 structures in the DFT code, with a search for lower electronic states, 2 runs (125 atoms): 7,486 to 8,147 s each on 16 vCPUs (AMD EPYC, Intel Xeon).", "rev-vdW-DF2 single points on 3 structures in the DFT code, with a search for lower electronic states (125 atoms): 292 s on 16 vCPUs (AMD EPYC).", "optB88-vdW single points on 3 structures in the DFT code, with a search for lower electronic states (125 atoms): 296 s on 16 vCPUs (AMD EPYC).", "HSE06-D3(BJ) single points on 3 structures in the DFT code, with a search for lower electronic states (125 atoms): 1,761 s on 16 vCPUs (AMD EPYC).", "ωB97M-V single points on 3 structures in the DFT code, with a search for lower electronic states (125 atoms): 5,566 s on 16 vCPUs (AMD EPYC).", "HSE06-D3(BJ) single point, with a search for lower electronic states, 3 runs (120 to 125 atoms): 571 to 1,083 s each on 16 vCPUs (AMD EPYC, Intel Xeon).", "ωB97M-V single point, with a search for lower electronic states, 3 runs (120 to 125 atoms): 1,705 to 2,294 s each on 16 vCPUs (AMD EPYC).", "r²SCAN+rVV10 force constants by finite differences in the DFT code, 14 runs (105 to 125 atoms): 146 to 2,085 s each on 16 vCPUs (AMD EPYC, Intel Xeon).", "r²SCAN+rVV10 force constants by finite differences in the DFT code, 2 runs (12 to 20 atoms): 235 to 1,429 s each on 8 vCPUs (AMD EPYC, Intel Xeon)."]}